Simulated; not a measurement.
{"formula": "La2SnSe", "space_group": "I4_1/amd", "property": "optical response and colour of a metal", "method": {"name": "r²SCAN+rVV10", "program": "dft", "known_error": "In our tests on 21 metals, its reflectance near 633 nm missed the measured one by 4 percentage points in the median, but by 19 to 28 in copper, TiN and AuAl₂, and in an earlier test by 38 in VN."}, "notes": ["The spectrum is that of independent particles, without local fields or spin–orbit coupling. The free electrons' damping isn't calculated, but taken as 0.1 eV. The transitions between bands are smeared by 0.1 eV, and their lifetimes, which would smooth peaks and dips, are left out.", "A reflectance is a flat surface's at normal incidence, and the colour is that of its mirror reflection in daylight. They and ε are means over polarisations. The film is free-standing and has that mean ε, and the sunlight is AM1.5G. The sphere is far smaller than the wavelength, and a value for a range is a mean over photon energy.", "r²SCAN+rVV10 misplaces the f levels of La, so the transitions from or to them are unreliable.", "The lowest plasmon is taken as the first energy at which ε₁ rises through zero with an ε₂ under 2, or under 5 if that zero is sharp. The strongest peak of energy loss can lie far higher. Over 8 eV ε₁ often grazes zero, so the plasmon can be many eV wide, and another zero could have counted. Its energy hasn't been tested against measurement."], "values": {"unscreened_plasma_energy_of_free_electrons_eV": 1.55, "polarisation_of_plasmon_and_onset": "none, as they are those of the mean ε", "lowest_plasmon_eV": 11.75, "interband_onset_eV": null, "reflectance_percent": {"450 nm": 34, "550 nm": 36, "633 nm": 34, "650 nm": 34}, "permittivity_at_633_nm": {"ε1": 4.8, "ε2": 8.8}, "interband_ε2": {"0.5 eV": 25, "0.75 eV": 20, "1 eV": 17, "1.25 eV": 15, "1.5 eV": 12, "2 eV": 8.8, "3 eV": 8.4, "5 eV": 8.0}, "colour_CIELAB": {"L*": 66, "a*": -2, "b*": 2, "C*": 3}, "sunlight_absorbed_by_an_opaque_piece_percent": 60, "daylight_through_a_10_nm_film_percent": 42, "width_of_hyperbolic_range_eV": 0.0, "absorption_of_a_small_sphere_in_water_um2_per_um3": {"400 to 700 nm": 17, "700 to 1350 nm": 8.1}, "mean_interband_ε2_from_800_to_2500_nm": 17}, "structure": {"origin_choice": 2, "cell": {"a": 6.344, "c": 12.69}, "sites": [["La", "8e", 0, 0.25, 0.1295], ["Sn", "4a", 0, 0.75, 0.125], ["Se", "4b", 0, 0.25, 0.375]], "relaxed_in": "r²SCAN+rVV10", "starting_structure": "a calculated one from the Alexandria database"}, "ground_state": {"method": "r²SCAN+rVV10", "program": "dft", "energy_above_hull_meV_per_atom": 11, "magnetic_order": "none"}, "notes_on_the_results": {"notes": ["The free electrons' plasma energy is 1.55 eV (1.5 across c and 1.6 along c). The mean ε₁ first rises through zero at 0.27 eV, but with an ε₂ of 44 that is too damped to count as a plasmon. The lowest zero that is sharp, or has little loss, is the plasmon at 11.75 eV.", "Up to 8 eV, the mean ε₂ of the transitions between bands has a local peak of 9.1 at 5.2 eV. It is already over 1 at 0.3 eV, the lowest energy that is looked at, so no onset is given. A clear window, in which it stays under 1 just above the plasmon, is looked for only where the plasmon lies under 5 eV.", "At 633 nm, depending on the polarisation, it reflects 36% across c and 30% along c, a contrast of 6 points.", "The absorption of a small sphere of it in water has no strong, clear peak between 0.5 and 5 eV, but rises to 40 μm² per μm³ by 5 eV. The sphere's plasmon needs ε₁ near −3.5 and a small ε₂.", "From 6.11 eV to 6.63 eV, ε₁ is negative for one polarisation and positive for another, and that is the widest of several such stretches. But to count as hyperbolic it has to be larger in size than ε₂ in both, and no such range is 0.05 eV wide. Within that stretch it comes nearest at 6.28 eV, where ε is −0.42 + 5.5i across c and 0.42 + 5.9i along c."]}, "run_times": {"this_property": ["r²SCAN+rVV10 single point with independent-particle optics (8 atoms, 245 k-points, 117 empty bands): 28 min on 4 vCPUs (AMD EPYC)."]}}